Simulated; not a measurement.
{"formula": "C12H9NO3", "space_group": "P-1", "property": "Bader charges", "method": {"name": "r²SCAN+rVV10, with Bader's analysis of the density", "program": "our DFT code", "known_error": "In our tests on over 100 crystals, our DFT code's and VASP's mean charges of an element differed by 0.01 e in the median, and by about 0.3 e at most, in perchlorates, where our DFT code's match a calculation with all the electrons."}, "notes": ["Sites are numbered by element in the order of the structure's list, and are given only where an element's atoms differ by 0.05 e or more.", "A Bader charge is not an oxidation state: in a salt it's usually smaller, and in an alloy it also counts how the atoms share the space.", "Our own script averages the atoms' charges, and gives any maximum of the density on a bond between two like atoms of a non-metal or metalloid to those atoms."], "caution": "The crystal's structure or ground state is in some doubt; see the notes after the results.", "structure": {"cell": {"a": 4.787, "b": 9.549, "c": 11.061, "alpha": 87.31, "beta": 77.94, "gamma": 81.27}, "sites": [["C", "2i", 0.02, 0.1996, 0.1849], ["C", "2i", 0.031, 1.0106, 0.6854], ["C", "2i", 0.0744, 0.1196, 0.2892], ["C", "2i", 0.1462, 0.8504, 0.8872], ["C", "2i", 0.195, 0.0576, 0.7607], ["C", "2i", 0.2297, 0.173, 0.3675], ["C", "2i", 0.2578, 0.9772, 0.862], ["C", "2i", 0.2664, 0.5927, 0.3357], ["C", "2i", 0.3569, 0.2242, 0.435], ["C", "2i", 0.3855, 0.6611, 0.4226], ["C", "2i", 0.4924, 0.2833, 0.5106], ["C", "2i", 0.5071, 0.5179, 0.2344], ["H", "2i", -0.0146, 0.0733, 0.6057], ["H", "2i", 0.1069, 0.298, 0.1624], ["H", "2i", 0.126, 0.6711, 0.2914], ["H", "2i", 0.1333, 0.5146, 0.3829], ["H", "2i", 0.2795, 0.1569, 0.7394], ["H", "2i", 0.2907, 0.5247, 0.103], ["H", "2i", 0.3878, 0.0125, 0.9202], ["H", "2i", 0.3597, 0.5647, 0.7227], ["H", "2i", 0.3564, 0.4052, 0.812], ["O", "2i", 0.0665, 0.6669, 0.027], ["O", "2i", 0.3905, 0.4513, 0.1492], ["O", "2i", 0.3877, 0.7959, 0.0473], ["N", "2i", 0.2052, 0.7656, 0.9942]], "relaxed_in": "r²SCAN+rVV10", "starting_structure": "a measured one from the Crystallography Open Database"}, "values": {"mean_charges_e": {"C": 0.04, "H": 0.14, "O": -0.72, "N": 0.37}, "charges_of_unlike_sites_e": {"C1": 0.02, "C2": -0.01, "C3": 0.11, "C4": 0.22, "C5": 0.0, "C6": -0.11, "C7": 0.0, "C8": 0.1, "C9": -0.12, "C10": -0.19, "C11": -0.06, "C12": 0.56, "H1": 0.09, "H2": 0.18, "H3": 0.06, "H4": 0.07, "H5": 0.08, "H6": 0.61, "H7": 0.12, "H8": 0.03, "H9": 0.04, "O1": -0.5, "O2": -1.17, "O3": -0.49}, "mean_basin_volumes_Å3": {"C": 10.9, "H": 5.8, "O": 16.1, "N": 6.7}}, "ground_state": {"method": "r²SCAN+rVV10", "program": "our DFT code", "energy_above_hull_meV_per_atom": 474, "magnetic_order": "none"}, "notes_on_the_results": {"notes": ["The basins leave out 2% of the cell, where the density is under 0.001 electrons per bohr³.", "The remaining notes are on the crystal's structure and ground state.", "Its volume ends 9% smaller than in the measured structure from which it began. The calculation leaves out thermal and zero-point expansion.", "In our tests on crystals of molecules, so narrow a gap in r²SCAN+rVV10 was typically 25 to 40% narrower than HSE06's, which may itself be too narrow."]}, "run_times": {"this_property": ["Our DFT code, r²SCAN+rVV10 single point with Bader charges (50 atoms, 84 k-points): 28 s on 16 vCPUs (AMD EPYC)."]}}